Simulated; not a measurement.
{"formula": "TiV5Mn4", "space_group": "P4/mmm", "property": "optical response and colour of a metal", "method": {"name": "r²SCAN", "program": "dft", "known_error": "In our tests on 21 metals, its reflectance near 633 nm missed the measured one by 4 percentage points in the median, but by 19 to 28 in copper, TiN and AuAl₂, and in an earlier test by 38 in VN."}, "notes": ["The spectrum is that of independent particles, without local fields or spin–orbit coupling. The free electrons' damping isn't calculated, but taken as 0.1 eV. The transitions between bands are smeared by 0.1 eV, and their lifetimes, which would smooth peaks and dips, are left out.", "A reflectance is a flat surface's at normal incidence, and the colour is that of its mirror reflection in daylight. They and ε are means over polarisations. The film is free-standing and has that mean ε, and the sunlight is AM1.5G. The sphere is far smaller than the wavelength, and a value for a range is a mean over photon energy. The dip is the lowest clear local minimum from 390 to 750 nm, and its place is only rough.", "These are the figures of the magnetic order that is given, and can change much with that order. The plasma energy and colour can be far off if the moments are false.", "The lowest plasmon is taken as the first energy at which ε₁ rises through zero with an ε₂ under 2, or under 5 if that zero is sharp. The strongest peak of energy loss can lie far higher. Over 8 eV ε₁ often grazes zero, so the plasmon can be many eV wide, and another zero could have counted. Its energy hasn't been tested against measurement.", "The remaining notes are on the crystal's structure and ground state.", "r²SCAN can give a metal moments that are too large, or that the real one lacks, and can choose the wrong order.", "r²SCAN's large moments on V made several metals' volumes over 5% too large in our tests."], "structure": {"cell": {"a": 3.004, "c": 15.199}, "sites": [["Ti", "1a", 0, 0, 0], ["V", "1d", 0.5, 0.5, 0.5], ["V", "2h", 0.5, 0.5, 0.1121], ["V", "2h", 0.5, 0.5, 0.3057], ["Mn", "2g", 0, 0, 0.2075], ["Mn", "2g", 0, 0, 0.4026]], "relaxed_in": "r²SCAN", "starting_structure": "a calculated one from the Alexandria database"}, "values": {"unscreened_plasma_energy_of_free_electrons_eV": 3.88, "least_unscreened_plasma_energy_over_polarisations_eV": 2.7, "polarisation_of_plasmon_and_onset": "across c", "lowest_plasmon_eV": 15.7, "interband_onset_eV": null, "reflectance_percent": {"450 nm": 50, "550 nm": 48, "633 nm": 48, "650 nm": 49}, "permittivity_at_633_nm": {"ε1": 5.7, "ε2": 19}, "dip_in_reflectance": {"wavelength_nm": 580, "reflectance_percent": 48}, "interband_ε2": {"0.5 eV": 68, "0.75 eV": 43, "1 eV": 24, "1.25 eV": 21, "1.5 eV": 23, "2 eV": 18, "3 eV": 25, "5 eV": 8.7}, "colour_CIELAB": {"L*": 75, "a*": 1, "b*": -2, "C*": 2}, "sunlight_absorbed_by_an_opaque_piece_percent": 45, "daylight_through_a_10_nm_film_percent": 24, "width_of_hyperbolic_range_eV": 0.0, "absorption_of_a_small_sphere_in_water_um2_per_um3": {"400 to 700 nm": 9.8, "700 to 1350 nm": 5.9}, "mean_interband_ε2_from_800_to_2500_nm": 33}, "ground_state": {"method": "r²SCAN", "program": "dft", "energy_above_hull_meV_per_atom": 25, "magnetic_order": "ferrimagnetic"}, "notes_on_the_results": {"notes": ["The free electrons' plasma energy is 3.88 eV (4.3 across c and 2.7 along c). The plasmon is given for light polarised across c, where the crystal conducts best. That polarisation's ε₁ first rises through zero at 1.29 eV, but with an ε₂ of 20 that is too damped to count as a plasmon. The lowest zero that is sharp, or has little loss, is the plasmon at 15.70 eV.", "Up to 8 eV, the mean ε₂ of the transitions between bands has local peaks of 26 at 3.1 eV and 4.4 at 7.3 eV. For light polarised across c, the ε₂ of the transitions between bands is already over 1 at 0.3 eV, the lowest energy that is looked at, so no onset is given. A clear window, in which it stays under 1 just above the plasmon, is looked for only where the plasmon lies under 5 eV.", "At 633 nm, depending on the polarisation, it reflects 46% across c and 53% along c, a contrast of 8 points by the unrounded values.", "The absorption of a small sphere of it in water has no strong, clear peak between 0.5 and 5 eV, but rises to 50 μm² per μm³ by 5 eV. The sphere's plasmon needs ε₁ near −3.5 and a small ε₂.", "From 0.98 eV to 1.29 eV, ε₁ is negative for one polarisation and positive for another, and that is the widest of several such stretches. But to count as hyperbolic it has to be larger in size than ε₂ in both, and no such range is 0.05 eV wide. Within that stretch it comes nearest at 1.15 eV, where ε is −5.4 + 21i across c and 6.9 + 27i along c."]}, "run_times": {"this_property": ["r²SCAN single point with independent-particle optics (10 atoms, 676 k-points, 338-point k-mesh for the optics, 165 bands, k·p interpolation between the k-points, spin-polarised): 59 s on 16 vCPUs (AMD EPYC)."]}}